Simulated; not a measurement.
{"formula": "Cu2HfS3", "space_group": "C2/m", "property": "spin–orbit splittings at the band edges", "method": {"name": "r²SCAN with spin–orbit coupling", "program": "dft", "known_error": "In our tests on 11 semiconductors with no atom heavier than tellurium, r²SCAN's split-off energies were typically 5% under the measured ones (in Carrier and Wei, arXiv:cond-mat/0403409), while its gaps are usually too narrow, and its spin splittings have had only one test against measurement (Sakano et al., arXiv:1205.3005)."}, "notes": ["The bands, and so the gap, were made self-consistent with spin–orbit coupling, with no atom moved.", "The crystal has an inversion, which with time reversal keeps every level twofold, so no band's spins are split.", "Coordinates of k are in the reciprocal axes of the conventional cell.", "The remaining notes are on the crystal's structure and ground state.", "r²SCAN puts Cu's and Ag's filled d levels too high, so such a compound's gap is typically 0.6 to 1.1 eV too narrow, and can close."], "values": {"r²SCAN_gap_without_the_coupling_eV": 0.8, "r²SCAN_gap_with_the_coupling_eV": 0.8, "valence_top_at": "zone-boundary point k = (1, 0, 0)", "conduction_bottom_at": "zone-boundary point k = (0, 0, 0.5)", "valence_spin_splitting_meV": 0, "valence_spin_splitting_coefficient_α_eV_Å": 0, "conduction_spin_splitting_meV": 0, "conduction_spin_splitting_coefficient_α_eV_Å": 0}, "structure": {"cell": {"a": 18.286, "b": 3.725, "c": 6.588, "beta": 95.79}, "sites": [["Cu", "4i", 0.0416, 0, 0.1735], ["Cu", "4i", 0.2973, 0, 0.5313], ["Hf", "4i", 0.3499, 0, 0.9549], ["S", "4i", 0.0866, 0, 0.8467], ["S", "4i", 0.2434, 0, 0.2142], ["S", "4i", 0.4165, 0, 0.6525]], "relaxed_in": "r²SCAN", "starting_structure": "a calculated one from the Alexandria database"}, "ground_state": {"method": "r²SCAN", "program": "dft", "energy_above_hull_meV_per_atom": 8, "magnetic_order": "none"}, "notes_on_the_results": {"notes": ["Without the coupling, neither edge is a threefold level that lies clear of the other bands, so no split-off energy is given.", "The remaining notes are on the crystal's structure and ground state.", "The crystal lies 8 meV per atom above another structure of this formula, one built by analogy with a form of Tl₂ZrS₃, in space group P2_1/m."]}, "run_times": {"this_property": ["r²SCAN+SOC single point with band energies (12 atoms, 80 k-points, with a search for the band edges over many further k-points): 20 s on 16 vCPUs (AMD EPYC)."]}}